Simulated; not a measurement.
{"formula": "Ag2BeGeS4", "space_group": "I-4", "property": "point defect", "of": {"defect": "Li on Be's site"}, "method": {"name": "HSE06 supercell at one k-point, with the atoms held where r²SCAN left them after a search in PBEsol, and corrected for its size", "program": "VASP 6.6.1, with our DFT code for the band gap and the permittivities, and pydefect 0.10.1 for the correction", "known_error": "Only two deep acceptors' levels were checked, which were 0.06 and 0.13 eV deeper than measured."}, "notes": ["Charges from +1 to −1 were calculated, in a supercell of 48 atoms whose images lie 10.2 Å apart. There, at one mean-value k-point, away from Γ, VASP relaxed six defect structures with PBEsol, and then, with r²SCAN, the best at each charge that the defect held. A relaxation stops, often at its first step in the second functional, once it is predicted to gain under 4 meV more in the first or 8 meV in the second, and that gain is counted. One that runs out of steps may have up to 50 meV left. The size correction (after Kumagai and Oba) uses a static permittivity of 8.9 to 9.1 by axis.", "Only the nearest neighbours are listed, so longer bonds may be left out.", "The remaining notes are on the crystal's structure and ground state.", "r²SCAN puts Cu's and Ag's filled d levels too high, so such a compound's gap is typically 0.6 to 1.1 eV too narrow, and can close."], "caution": "Some of these results are doubtful; see the notes after them.", "values": {"host_band_gap_eV": 2.66, "stable_charges": [0, -1], "transition_levels": [{"charges": "0/-1", "above_valence_band_eV": null, "below_conduction_band_eV": null}]}, "structure": {"cell": {"a": 5.67, "c": 9.837}, "sites": [["Ag", "2a", 0, 0, 0], ["Ag", "2c", 0, 0.5, 0.25], ["Be", "2b", 0, 0, 0.5], ["Ge", "2d", 0, 0.5, 0.75], ["S", "8g", 0.194, 0.2426, 0.6193]], "relaxed_in": "r²SCAN", "starting_structure": "a calculated one, made by putting other elements into a structure from the Materials Project or the Crystallography Open Database and relaxing it with the learned potential PET-OMat"}, "ground_state": {"method": "r²SCAN", "program": "our DFT code", "energy_above_hull_meV_per_atom": 0, "magnetic_order": "none"}, "notes_on_the_results": {"notes": ["VASP then ran HSE06 on three of the defect's structures and on the perfect cell, with the atoms held. Those are the states that were stable in r²SCAN or might become so, and the hybrid hasn't tested any other charge. The valence-band top is the perfect cell's highest level, moved by r²SCAN's step from its k-point to the true top, and the gap of 2.7 eV is HSE06's by our DFT code.", "A carrier is widely spread in the hybrid. In so small a cell its exchange with itself and the size correction then make its level too deep, so that isn't settled. In our tests such acceptors came out 0.15 to 0.35 eV deeper than measured.", "As the Fermi level rises through the gap, the defect's charge goes from 0 to −1. (0/−1) isn't settled, and came out 0.37 eV above the valence-band top and 2.29 eV below the conduction-band bottom. No positive state was found to be stable in the gap (though the crossing (+1/0) lies only 0.08 eV inside the valence band).", "Counting from the valence-band top, the study from r²SCAN's energies, in the same gap, has (0/−1) at 0.20 eV.", "At a charge of −1, it has 4 S at 2.30 Å, where Be had 4 S at 2.12 Å. At a charge of 0, with one unpaired electron and 56% of the atoms' spin on four S and two Ag, it has 4 S at 2.31 Å, where Be had 4 S at 2.12 Å.", "At a charge of 0 a carrier has a wide orbital, which in so small a cell gains up to 0.14 eV too much by exchange with itself, so it may be bound that much less.", "HSE06 often makes so wide a gap too narrow, by a few tenths of an eV or, in the widest, by over 2 eV, so levels may lie further from one edge or both than is given, and one just inside the true gap may be missed."]}, "run_times": {"this_property": ["Our DFT code, r²SCAN single point (8 atoms, 4×4×4 k-mesh): 5 s on 4 vCPUs (AMD EPYC).", "Our DFT code, HSE06 single point with band energies (8 atoms, 4×4×4 k-mesh, bands at 2 k-points): 28 s on 16 vCPUs (AMD EPYC).", "Our DFT code, r²SCAN single point with band energies (8 atoms, 5×5×5 k-mesh, bands at 4 k-points): 7 s on 4 vCPUs (AMD EPYC).", "Our DFT code, r²SCAN DFPT Γ-point phonons, permittivity and Born charges with their ground state (8 atoms, 5×5×5 k-mesh, further k-points of its own for the field's response): 27 s on 16 vCPUs (AMD EPYC).", "pydefect, finite-size charge corrections, 8 runs: 2 to 3 s each on 4 vCPUs, summing to 18 s.", "Its runs, timed or not, include those on the perfect crystal, and the semilocal search for the defect's structures."]}}